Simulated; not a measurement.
{"formula": "Ba2LaZn2TaO8", "space_group": "P4/mmm", "property": "infrared spectrum", "method": {"name": "r²SCAN, from the harmonic vibrations at Γ and the Born charges", "program": "dft", "known_error": "In our tests of r²SCAN on 200 measured infrared and Raman lines of 41 crystals, half of the frequencies were within 1.6% and nine in ten within 7%, soft ones worst, but no intensity was compared with a measurement."}, "notes": ["By symmetry, the optical modes are 4A1g + B1g + 5Eg, seen in Raman spectra alone; 6A2u + 8Eu, seen in infrared spectra alone; and 2B2u, seen in neither.", "Only a few kinds of bond are examined in naming a mode's motion, so it may also stretch others.", "The lines are at their harmonic, transverse frequencies. Stability away from Γ wasn't calculated. Intensities are areas, averaged over directions and for a mole of the formula as it's written. A relative one has the largest as 100, and is null where symmetry forbids the line. Brackets give the direction of the field that is absorbed. Only the main shares of the kinetic energy are given.", "The values leave out spin–orbit coupling.", "The remaining notes are on the crystal's structure and ground state.", "The gap of an oxide of Zn, Cd, In or tetravalent Sn in r²SCAN is often half the real one."], "caution": "Some of these results are doubtful; see the notes after them.", "values": {"infrared_active_lines": 14, "strongest_line_cm-1": null}, "structure": {"cell": {"a": 4.037, "c": 11.829}, "sites": [["Ba", "2g", 0, 0, 0.3032], ["La", "1a", 0, 0, 0], ["Zn", "2h", 0.5, 0.5, 0.1579], ["Ta", "1d", 0.5, 0.5, 0.5], ["O", "2e", 0, 0.5, 0.5], ["O", "2h", 0.5, 0.5, 0.3351], ["O", "4i", 0, 0.5, 0.1316]], "relaxed_in": "r²SCAN", "starting_structure": "a calculated one from the Open Quantum Materials Database"}, "ground_state": {"method": "r²SCAN", "program": "dft", "energy_above_hull_meV_per_atom": 30, "magnetic_order": "none"}, "notes_on_the_results": {"notes": ["In r²SCAN the gap is only 0.27 eV, under the 0.3 eV that we ask of an infrared spectrum. So the spectrum's numbers are only as calculated, and none but the number of lines counts as a value.", "The Born charges, as means over directions and each element's atoms, are 2.79 for Ba, 4.20 for La, 2.25 for Zn, 7.50 for Ta and −2.72 for O. A line's dipole needn't follow from the mean Born charges, since their principal values run from −5.84 to −1.58 for O."]}, "run_times": {"this_property": ["r²SCAN DFPT Γ-point phonons, permittivity and Born charges with their ground state (14 atoms, 100 k-points, further k-points of its own for the field's response): 26 s on 16 vCPUs (AMD EPYC)."]}}